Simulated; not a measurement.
{"defect": "a vacancy of O", "passivant": "F", "place": "6.5 Å into the amorphous HfO₂ from interface 1, the upper (001) face of Si under HfO₂", "stack": "HfO₂ on Si(001)", "series": ["the passivants of one O vacancy (at O140, a vacancy of O) in a stack of HfO₂ on Si(001), by the passivant", "F at the O vacancy of amorphous HfO₂ in a stack of HfO₂ on Si(001), by its depth at interface 1, the upper (001) face of Si under HfO₂"], "model": "The clean cell has 237 atoms and is 10.9 × 10.9 Å in the plane. It repeats 17 Å of Si and 14 Å of amorphous HfO₂, with no vacuum. The cell is a periodic stack of 17 Å of Si(001), at its own r²SCAN lattice in the plane, and 14 Å of amorphous HfO₂, of about 10.0 g/cm³. The channel's two faces have 24 Si–O and 4 Si–H bonds, and 2 Si–Si between their own atoms. The film has just enough oxygen to close every shell. The learned potentials NEP89 and PET-MAD melted the film and cooled it over about 160 ps, with restraints that kept the faces' chosen bonds, the layers and a small dipole, and kept it from crystallising. It was chosen from several such quenches for a clean gap and a weak field in the channel, in r²SCAN. r²SCAN made and undid 24 defects in it, to let it settle, and relaxed its atoms and its period. A real interface has many local structures, and this is only one model.", "method": "Plane-wave PAW DFT in our DFT code, with waves that fade out about a cutoff of 510 eV and end at 561, the one k-point (¼, ¼, ¼) and 0.01 eV of Gaussian smearing. The meta-GGA r²SCAN and the screened hybrid HSE06 each relaxed all the atoms, at a fixed lattice. The learned potential PET-MAD, which knows no charge, relaxed 34 starts of the bare defect and 44 with the passivant, and proposed their forms. Rough neutral single points, and then the relaxed states' orbitals, suggested which charges could be stable with the Fermi level between about -1.6 and 2.7 eV on HSE06's scale below. No charge past ±4 was tried, nor past ±2 in a cell that differs from the clean one only by an O atom or an added H. r²SCAN relaxed the likeliest forms, and any that were built by rule, with the charge +2, +1 or 0 when bare and +1 or 0 with the passivant. In each charge that the bare defect or the passivated one held, it also relaxed any new form among the lowest two that another learned potential found from those forms and 32 or more distortions. For the bare and the passivated defect that search had two rounds, whose starts and forms are counted together, repeats included. The second had more and other distortions, and handed up to twice as many forms to r²SCAN. HSE06 relaxed the lowest of them, and further starts. Each charge's lowest state was then solved again with a free spin and a search for lower electronic states. A charge counts only if it stays at the defect, and its periodic images are removed by this study's own solution of Komsa and Pasquarello's model for layered dielectrics. The single points are only of the charges that HSE06 holds. So small a cell can't show a shallow level. A layer's band edges are calculated apart, in the same functional on a k-mesh, and lined up by the potential at its inner atoms. They are the bulk material's, and lack a thin layer's confinement, though a monolayer's are those of the lone sheet. A crystal's have r²SCAN's shift from spin–orbit coupling, which nothing else has, and a glass's lie in the tails of its bands. No energy has vibrations or temperature.", "known_errors": "Against 10 measured activation energies of H₂'s reaction with dangling bonds and of the H's loss, with zero-point terms, HSE06 was 0.35 eV off on average (16% of their size). That missed our marks, but beat predicting no change between like cases. The others' mean misses were: HISS 0.36 eV (17%), r²SCAN 0.39 eV (18%). At the Si and Ge of a channel, its barriers counted from H₂ in the gas were on average 0.33 eV too low (21%), and its energies to free an H atom 0.48 eV too high (18%). Some of the measured barriers count from H₂ dissolved in the oxide, which could move that first error by 0.1 eV (6%) either way. Those are all in Si, SiGe, SiC or SiO₂, and no other material's, passivant's or step's energy was checked. r²SCAN's anharmonic X–H stretches were on average 2.6% from 12 measured ones, some of them on free surfaces. That failed our check, as it did no better between like cases than predicting no change. Against 10 measured levels of dangling bonds at Si and SiC under SiO₂, HSE06 was 0.58 eV off on average (28% of the gap). That failed our check, as it did no better between like cases than predicting no change. On Si its +1/0 levels were on average 0.31 eV too low (28%), and its 0/−1 levels 0.13 eV too high (12%). On SiC those of a C adatom over a second-layer C, which may not be the measured centre, were 2.01 eV too high (62%). Against 46 measured levels of main-group defects in bulk crystals, placed in the middle of such stacks' channels, HSE06 gave a value for 43, and was 0.13 eV off on average (7% of the gap). That missed our marks, but beat predicting no change between like cases. Against 24 measured levels of transition metals placed likewise, HSE06 was 0.18 eV off on average (13% of the gap). That passed our check. Against 9 measured levels in insulators, which are less surely assigned, HSE06 gave a value for 7, and was 0.54 eV off on average (8% of the insulator's calculated gap), mostly too low. That missed our marks, but beat predicting no change between like cases. Against 36 measured valence offsets at insulators, HSE06 was 0.73 eV off on average (36% of their size), mostly too low. That missed our marks, but beat predicting no change between like cases. HSE06's isotropic hyperfine couplings were a median of 22% from 9 measured ones. That missed our marks, but beat predicting no change between like cases. This stack's HSE06 barrier for holes from Si into amorphous HfO₂, as a mean over its interfaces, is 0.20 eV (8%) under the median of 6 laboratories' measurements, which span 0.6 eV. This stack's HSE06 barrier for electrons from the valence edge of Si into amorphous HfO₂, as a mean over its interfaces, is 0.07 eV (2%) under one laboratory's measurement. A 4×4 k-mesh moved r²SCAN's formation energies of seven defects by up to 0.03 eV (about 1%) in a stack on Si that is 12 Å wide, and a Si vacancy's by 0.18 eV (about 5%) in one of 11 Å. The search for forms had one round unless the method says two, and it can miss a lower one, above all in a glass. After one round, a harder search put some charge over 0.1 eV lower in r²SCAN in 18 of 70 random defects, by 0.55 eV on average (19% of those formation energies) and up to 1.3. After two, a third round did so in 8 of 50 others, by 0.47 eV on average (23% of those formation energies) and up to 1.0. A state with fewer than two unpaired electrons had our DFT code's light search for lower electronic states, and its standard one lowered none of 180 such states. In 139 defects, VASP's r²SCAN levels on the same structures differed by 0.02 eV on average (0.8% of the first layer's HSE06 gap). In 73 cases drawn at random, a wider search from another seed found a passivated form over 0.1 eV lower in r²SCAN for 21, by up to 3.44 eV (74% of its binding energy). In 69 cases, VASP's r²SCAN binding energy on the same structures differed by 0.03 eV on average (0.5%).", "notes": ["The lone interstitial: In HSE06's charge −1 it brings the new bonds Hf135–O150, Hf135–O188, O178–Hf236, Hf206–F238, Hf215–F238 and O221–Hf223.", "Bare: No vacancy was annealed. An ionic glass can close up around an ionised one, so charge +2 may reach lower forms, which would raise its levels. In two bulk cells of amorphous IGZO, anneals gained 0.5 to 0.9 eV, though much of that may have been the glass's own ageing.", "Bare: The defect may have further levels in its own layer's wider gap, since a charge whose orbital lies in the bands of Si can't be kept on it here.", "Bare: At a level outside the gap of Si, one of the two charges would in time give its carrier to those bands. It stays at the defect here, since this thin cell's gap is wider or its own atoms hold it.", "With the passivant: Other charges were tried only in r²SCAN, which gave none that HSE06 took up. This cell can't show a shallow level.", "With the passivant: The defect may have further levels in its own layer's wider gap, since a charge whose orbital lies in the bands of Si can't be kept on it here."], "conventions": "Edges, levels and orbitals count from each functional's own valence edge of Si, where that layer comes nearest to the bare defect, though a lone interstitial inside that layer counts from the edge at its own place. A built-in field makes that edge vary with depth, which moves any energy that changes the charge. A binding energy is what it takes to remove the passivant, and a reaction energy is negative where passivation gives energy off. An energy at an edge or at mid-gap has the Fermi level there in Si, and each defect in its lowest held charge. Atoms keep their numbers in the clean stack, added ones follow those, and z runs across the layers. Each near atom is at its periodic image nearest the defect, so a bond may cross the cell's edge. An IAO charge is an atom's charge in our DFT code's intrinsic atomic orbitals.", "band_edges_eV": {"HSE06": {"Si": {"valence": 0.0, "conduction": 1.13}, "amorphous HfO₂": {"valence": -2.39, "conduction": 3.16}}, "HISS": {"Si": {"valence": 0.0, "conduction": 1.41}, "amorphous HfO₂": {"valence": -2.72, "conduction": 3.64}}, "TASK": {"Si": {"valence": 0.0, "conduction": 1.0}, "amorphous HfO₂": {"valence": -2.12, "conduction": 3.2}}, "r²SCAN": {"Si": {"valence": 0.0, "conduction": 0.76}, "amorphous HfO₂": {"valence": -1.88, "conduction": 2.56}}, "G₀W₀ from HSE06, in the bulk crystal, on HSE06's scale, with no like correction to the defect's levels": {"known_error": "G₀W₀'s edges aren't shown to be better than the hybrids'. It has no vertex terms or vibrations, its gap of Si is 1.41 eV, or 26% over the 1.12 measured at room temperature, and a start from r²SCAN made seven crystals' gaps 6 to 15% narrower.", "Si": {"valence": -0.55, "conduction": 0.86}}}, "binding_energy_eV": {"against a free F atom": {"with both in charge +1": {"HSE06": 6.6, "HISS": 6.84, "r²SCAN": 6.91}, "at the valence edge": {"HSE06": 5.73, "HISS": 5.77, "r²SCAN": 6.31}, "at mid-gap": {"HSE06": 6.29, "HISS": 6.47, "r²SCAN": 6.69}, "at the conduction edge": {"HSE06": 6.6, "HISS": 6.84, "r²SCAN": 6.91}}, "against interstitial F, as found at one place 6.0 Å into the amorphous HfO₂": {"at the valence edge, where HSE06 gives that the charge −1": {"HSE06": 2.25, "r²SCAN": 2.25}, "at mid-gap, where HSE06 gives that the charge −1": {"HSE06": 2.25, "r²SCAN": 2.25}, "at the conduction edge, where HSE06 gives that the charge −1": {"HSE06": 1.99, "r²SCAN": 2.1}}}, "reaction_energy_at_mid-gap_eV": {"exchanging atoms with F₂ molecules": {"HSE06": -5.52, "HISS": -5.83, "r²SCAN": -5.83}, "from HF, giving off 1/2 H₂": {"HSE06": -2.61, "HISS": -2.79, "r²SCAN": -3.01}}, "effect on the gap of Si": {"bare, it has a deep level in the gap; with the passivant, it has the charge +1 across the gap, as a fixed charge or an ionised donor": ["HSE06", "HISS", "r²SCAN"]}, "lowest_held_charges_as_the_Fermi_level_rises_through_that_gap": {"bare": {"HSE06": ["+2", "+1"], "HISS": ["+2", "+1"], "TASK": ["+2", "+1"], "r²SCAN": ["+2", "+1"]}, "passivated": {"HSE06": ["+1"], "HISS": ["+1"], "r²SCAN": ["+1"]}}, "charge_transition_levels_eV": {"bare": {"+2/+1": {"HSE06": 0.87, "HISS": 1.07, "TASK": 0.68, "r²SCAN": 0.6}, "+1/0": {"HSE06": 1.37, "HISS": 1.61, "TASK": 1.26, "r²SCAN": 1.14}}, "passivated": "No deep level was found."}, "agreement_of_the_functionals": {"spread_of_the_binding_energy_at_mid-gap": "0.40 eV, or 6% of HSE06's binding energy", "all_give_the_reaction_with_the_elements_one_sign": true, "all_give_one_effect_on_the_gap": true}, "bare_at_mid-gap_in_HSE06": [{"charge": "+2", "net_spin_moment_mu_B": 0, "atoms": [{"atom": "Hf190", "bonds_angstrom": {"O186": 1.99, "O231": 2.012, "O162": 2.013, "O216": 2.04, "O209": 2.041}, "iao_charge": 1.5, "iao_charge_in_the_clean_stack": 1.51}, {"atom": "Hf148", "bonds_angstrom": {"O150": 1.974, "O229": 2.062, "O188": 2.071, "O162": 2.17, "O200": 2.201, "O189": 2.322, "O226": 2.724}, "iao_charge": 1.54, "iao_charge_in_the_clean_stack": 1.54}, {"atom": "Hf171", "bonds_angstrom": {"O149": 2.023, "O144": 2.029, "O209": 2.16, "O207": 2.218, "O189": 2.241, "O232": 2.246, "O200": 2.376}, "iao_charge": 1.55, "iao_charge_in_the_clean_stack": 1.56}, {"atom": "Hf142", "bonds_angstrom": {"O191": 2.023, "O203": 2.081, "O195": 2.12, "O157": 2.143, "O173": 2.155, "O178": 2.253, "O234": 2.312}, "iao_charge": 1.51, "iao_charge_in_the_clean_stack": 1.51}, {"atom": "O172", "bonds_angstrom": {"Hf205": 2.079, "Hf130": 2.173, "Hf168": 2.174}, "bond_angles_degrees": [96.8, 127.5, 131.5], "iao_charge": -0.81, "iao_charge_in_the_clean_stack": -0.79}, {"atom": "O162", "bonds_angstrom": {"Hf190": 2.013, "Hf168": 2.161, "Hf148": 2.17}, "bond_angles_degrees": [100.9, 122.0, 133.2], "iao_charge": -0.78, "iao_charge_in_the_clean_stack": -0.81}, {"atom": "Hf170", "bonds_angstrom": {"O184": 1.985, "O216": 2.017, "O208": 2.042, "O222": 2.061, "O188": 2.197}, "iao_charge": 1.61, "iao_charge_in_the_clean_stack": 1.61}], "distances_across_the_defect_angstrom": {"Hf148–Hf171": 3.58, "Hf190–Hf171": 3.63, "Hf190–Hf148": 3.66}, "new_bonds_angstrom": {"Hf148–O226": 2.72}, "broken_bonds_angstrom": {"Hf142–O172": 3.05, "O162–Hf170": 2.89}, "largest_move_of_a_host_atom_angstrom": {"within 5 Å": 0.52, "beyond": 0.16}, "localised_orbitals": [{"eV": 1.98, "spin": "both", "filling": 0.0, "share_on_the_near_atoms": 0.45, "largest_shares": {"Hf148": 0.11, "Hf171": 0.09, "Hf190": 0.05, "O162": 0.04}}], "included_correction_for_periodic_images_eV": 0.16}], "passivated_in_HSE06": [{"charge": "+1", "net_spin_moment_mu_B": 0, "atoms": [{"atom": "F238", "bonds_angstrom": {"Hf148": 2.152, "Hf190": 2.201, "Hf171": 2.262}, "bond_angles_degrees": [101.7, 103.8, 106.3], "iao_charge": -0.46}], "new_bonds_angstrom": {"Hf148–F238": 2.15, "Hf171–F238": 2.26, "Hf190–F238": 2.2}, "largest_move_of_a_host_atom_angstrom": {"within 5 Å": 0.21, "beyond": 0.14}, "included_correction_for_periodic_images_eV": 0.04, "near_atoms_angstrom": {"F238": [0.0, 0.0, 0.0], "Hf148": [1.14, -1.48, -1.08], "Hf190": [-2.0, -0.87, 0.32], "Hf171": [-0.43, 1.59, -1.55], "O200": [1.89, 0.6, -1.51], "O231": [-1.79, 0.55, 1.72], "O209": [-2.26, 0.47, -1.21], "O162": [-0.94, -2.36, -0.63], "O189": [-0.02, -0.32, -2.66], "O233": [1.61, 1.93, 1.3], "O188": [1.22, -2.5, 0.72], "O232": [-1.19, 2.75, 0.26], "O216": [-1.36, -1.92, 1.97], "O207": [0.96, 3.15, -0.86], "Hf215": [2.34, 0.7, 2.65], "O161": [0.47, 0.39, 3.56], "O221": [3.1, -0.95, 1.84]}}], "charges_tried_and_not_held_with_the_passivant": {"r²SCAN": {"0": "an electron lay in the stack's own empty states, wholly or in part"}}, "run_times": ["r²SCAN relaxation in our DFT code, 19 runs (236 to 238 atoms): 120 to 864 s each on 16 vCPUs (AMD EPYC, AMD EPYC 9755, Intel Xeon, Intel Xeon 6975P-C).", "search of the defect's forms with the learned potential PET-MAD, 7 runs (236 to 238 atoms): 135 to 334 s each on 16 vCPUs (Intel Xeon).", "r²SCAN single point with a search for lower states in our DFT code, 5 runs (236 to 238 atoms): 243 to 1,348 s each on 16 vCPUs (AMD EPYC, Intel Xeon).", "r²SCAN rough single points on the proposed forms in our DFT code, 8 runs (236 to 238 atoms): 62 to 381 s each on 16 vCPUs (AMD EPYC, Intel Xeon).", "relaxations with a learned potential, and not DFT, 11 runs (236 to 238 atoms): 6 to 19 s each on one shared H100.", "HSE06 relaxation in our DFT code, 4 runs (236 to 238 atoms): 544 to 1,604 s each on 16 vCPUs (AMD EPYC, AMD EPYC 9R45, Intel Xeon).", "HSE06 single point with a search for lower states in our DFT code, 5 runs (236 to 238 atoms): 1,194 to 3,691 s each on 32 vCPUs (AMD EPYC, AMD EPYC 9755, Intel Xeon).", "HSE06 relaxation in our DFT code (236 atoms): 1,872 s on 32 vCPUs (AMD EPYC 9755).", "HISS single point with a search for lower states in our DFT code, 4 runs (236 to 237 atoms): 73 to 90 s each on one H100.", "HISS single point with a search for lower states in our DFT code (237 atoms): 1,365 s on 32 vCPUs (AMD EPYC).", "TASK single point with a search for lower states in our DFT code, 3 runs (236 atoms): 17 to 27 s each on one H100.", "TASK single point with a search for lower states in our DFT code (237 atoms): 240 s on 16 vCPUs (AMD EPYC).", "r²SCAN relaxation in our DFT code, 7 runs (237 atoms): 13 to 19 s each on one H100.", "r²SCAN single point with a search for lower states in our DFT code (237 atoms): 17 s on one H100.", "HSE06 relaxation in our DFT code (237 atoms): 21 s on one H100.", "HSE06 single point with a search for lower states in our DFT code (237 atoms): 63 s on one H100."]}